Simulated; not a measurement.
{"formula": "YCrB4", "space_group": "Pbam", "property": "core-level shift in X-ray photoemission", "of": {"line": "B 1s", "reference": "ZrB₂, in space group 191"}, "method": {"name": "r²SCAN without spin–orbit coupling, with a core electron lifted to the Fermi level on one atom in a supercell of 96 atoms, and the valence electrons relaxed (ΔSCF). Our own script subtracts the reference crystal's result", "program": "VASP 6.6.1", "known_error": "Our only tests on magnets were ten lines of Fe, Co, Ni, NiO, Co₃Sn₂S₂, CuBi₂O₄ and VN (to which r²SCAN gives moments), of which divalent Cu's lay 1.5 eV below the measured one, and the others from 0.7 below to 0.4 above, while in ionic oxides without moments most lines were about 1 eV too high."}, "notes": ["The spins were started in the crystal's antiferromagnetic order. The reference, ZrB₂, is calculated with no moments allowed, so any shift includes what the moments themselves do.", "The sites of B are numbered as the structure lists them, and a value without a site is the mean over its atoms.", "A positive shift is a higher binding energy than the reference's. The initial-state part is from the level's depth in the ground state, and the screening part is positive where the hole is screened less well than in the reference. Satellites, vibrations and surfaces are left out.", "The level's depth is from the crystal's own cell, and the screening part from two runs of the supercell with the same settings, with the hole and without. There the hole's atom is a species of its own, and the others may have softer PAW files.", "The reference was calculated at its measured structure.", "The remaining notes are on the crystal's structure and ground state.", "r²SCAN can give a metal moments that are too large, or that the real one lacks, and can choose the wrong order."], "values": {"binding_energy_from_the_fermi_level_eV": 187.24, "binding_energy_shift_eV": -0.66, "initial_state_part_eV": -0.7, "screening_part_eV": 0.04, "binding_energy_from_the_fermi_level_by_site_eV": {"B1": 187.29, "B2": 187.12, "B3": 187.2, "B4": 187.34}, "binding_energy_shift_by_site_eV": {"B1": -0.61, "B2": -0.78, "B3": -0.7, "B4": -0.56}, "initial_state_part_by_site_eV": {"B1": -0.63, "B2": -0.87, "B3": -0.74, "B4": -0.56}, "screening_part_by_site_eV": {"B1": 0.02, "B2": 0.09, "B3": 0.04, "B4": 0.0}, "counted_from": "the Fermi level", "reference_counted_from": "the Fermi level"}, "structure": {"cell": {"a": 5.942, "b": 11.49, "c": 3.458}, "sites": [["Y", "4g", 0.1238, 0.1513, 0], ["Cr", "4g", 0.1262, 0.4173, 0], ["B", "4h", 0.0251, 0.691, 0.5], ["B", "4h", 0.113, 0.5465, 0.5], ["B", "4h", 0.1378, 0.9678, 0.5], ["B", "4h", 0.2179, 0.8155, 0.5]], "relaxed_in": "r²SCAN", "starting_structure": "a measured one from the Crystallography Open Database"}, "ground_state": {"method": "r²SCAN", "program": "our DFT code", "energy_above_hull_meV_per_atom": 0, "magnetic_order": "antiferromagnetic"}, "run_times": {"this_property": ["VASP, r²SCAN ground state with its core levels, 2 runs: 29 s (3 atoms, 8,379 k-points) and 14 min (24 atoms, 360 k-points, spin-polarised) on 16 vCPUs (AMD EPYC).", "VASP, r²SCAN ΔSCF core-level binding energy from a ground state and a core-hole run, 5 runs: from 12 min (81 atoms, 48 k-points) to 96 min (96 atoms, 32 k-points, spin-polarised) on 16 vCPUs (AMD EPYC), summing to 4.9 h.", "Together these used 82 vCPU-hours.", "Its runs, timed or not, include those on its reference."]}}